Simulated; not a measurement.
{"property": "capture of carriers at a defect's level", "host": "rhombohedral LaAlO₃", "formula": "LaAlO3", "space_group": "R-3c", "defect": "Co on a site of Al", "symbol": "Co_Al", "level": "(0/-1)", "method": "Every value is calculated by DFT, and not measured, in our plane-wave PAW DFT code. Each is under its method's name: the screened hybrid HSE06; DD-r²SCAN, which is r²SCAN with a share of 1/ε∞ = 0.226 of unscreened exact exchange; the middle-range hybrid HISS; or plain r²SCAN, whose gap is too narrow. The cell has 160 sites, on r²SCAN's lattice, with one mean-value k-point and smooth cutoffs centred on 510 eV (HSE06 and HISS) and 540 eV (DD-r²SCAN and r²SCAN). Each charge's start came from a search of many sites, shapes and spins in r²SCAN and HSE06. HSE06 relaxed those starts. To find two states that a downhill path joins, one charge's structure is then given the other charge and relaxed. Each method relaxed both states at those spins, and followed each along the line through the minima, with closed shells kept unpolarised. Lower electronic states were searched for at both minima's structures, and not at the other points. The points take a looser SCF tolerance than the default, which moved a test's energy by under 0.2 meV. Where the carrier leaves its orbital on the defect, the difference of the two curves is extended as a straight line. Levels have Kumagai and Oba's correction (Phys. Rev. B 89, 195205), and count from that method's own band edges. The ions beyond the cell are added, as a second vibration that a point charge displaces, to the relaxation energies, Huang–Rhys factors, light, barriers and cross-sections. Cross-sections follow Alkauskas, Yan and Van de Walle (Phys. Rev. B 90, 075202), on each method's anharmonic curves. All take HSE06's electron–phonon coupling with the bands within 26 meV of the edge, uncorrected for the cell's charge, and a point charge's Sommerfeld factor at HSE06's harmonic mean mass. That analysis is by our own code. There is no spin–orbit coupling, dispersion term, vibrational entropy or narrowing of the gap by vibrations.", "lab_check": {"result": "This kind missed most of the marks that were set before it was compared with measurements. Only its levels passed. The figures are HSE06's, mostly for Si, Ge and GaN, and no gate oxide or silicon nitride was checked.", "levels": "Passed in HSE06 and DD-r²SCAN, and missed in the other two. 55 of 57 were found, and missed by 0.13 eV on average (10% of the gap), and by up to 0.67. DD-r²SCAN's missed by 0.13, HISS's by 0.18 and r²SCAN's by 0.28. Differences within a host missed by 0.14 eV, which is 90% of their mean size, though those over 0.2 eV had the right sign in 93% of pairs. The only three in oxides (Ga₂O₃ and ZnO) were all about 0.4 eV too shallow (34 to 71% of their depth). HSE06's gaps of GaN and AlN are 8% too narrow, and the other hybrids' 5 to 16% too wide. Oxides' gaps may be further off.", "relaxation_energies": "Missed. 20 were too large by 0.17 eV on average (53% of the measured mean), as an offset and not a factor, and the other hybrids' were larger still. In GaN about 0.07 eV of that comes from how the measured ones are defined. Changes within a host were good to 28%, and those over 0.1 eV had the right sign in 96% of pairs. Ten phonon energies were 37% too low, largely as they leave out the ions beyond the cell.", "light": "Missed. All 16 energies were too low, by 0.45 eV on average (17%; DD-r²SCAN's missed by 12% and HISS's by 11%) and by up to 1.3 in ZnO, though changes over 0.2 eV within a host all had the right sign. Ten widths in GaN were within 11% on average, but their order was unreliable.", "cross_sections": "Missed badly. 30 of 44 got a value. The 16 that release under three times their relaxation energy were off by a median factor of 10, and by up to 10⁵. The other 14 were off by a median factor of about 6,000, and by up to 10¹⁰ or more, nearly all too low, as were all 7 at attractive centres.", "barriers": "Missed. The cross-sections' own had a value for only 11, which missed by 0.02 eV on average, or as much as their size. Of the 16 classical barriers on the curves, 8 were under 0.1 eV, and the rest were 0.12 to 2.3 eV. So a high barrier or a small cross-section here doesn't show that the real capture is slow."}, "known_error": "A random sample, of 69 levels of 25 defects, was repeated in HSE06 in a cell about twice as large, at one k-point. In gaps over 2 eV the levels moved by 0.3% of the gap on average, the relaxation energies by 1.5% of their mean and the barriers by 5% of theirs. In narrower gaps those were 1.3%, 7% and 27%, the last mostly in a few cases. Cross-sections typically moved under twofold, but at worst by over 10⁵ (in Ge). By the later, fuller set of those repeats, about one in nine distances between the minima, and one in seven Huang–Rhys factors, moved by 10% or more. Searching 26 crossings in all coordinates changed their barriers by about 20% of their mean, and lowered 5 by over 0.1 eV. In a small cell, VASP's HSE06 repeated 172 sums of the two relaxation energies to 0.3% of their mean in the wider gaps, and to 0.5% in the narrower. In one more it ended in another electronic state, and was 55% higher. A barrier that rests on an extended curve is rough. Searching 47 defects again, with three times the random moves, found a state that was over 0.1 eV lower at 5 of their 154 stable charges (3%), all in oxides.", "definitions": "Q is the mass-weighted distance along the straight line from the higher charge's minimum (x = 0) to the lower's (x = 1). A charge's relaxation energy is its energy at the other's structure above its own minimum. Its phonon energy is from the cell's curvature along Q about that minimum, and its Huang–Rhys factor counts the phonons in its relaxation. A barrier on the curves is the least classical energy at which the two states meet, with the carrier at its band's edge. Tunnelling or a crossing off the line can make a real activation energy far lower, and a repulsive centre's field adds to it. Marcus's is (released − λ)²/4λ, for the mean relaxation energy λ, where the two are within twofold. A capture is inverted if it releases more than the final charge's relaxation energy. Light's energies are vertical ones, between the level and that band's edge. They're given where they lie in the gap and both charges keep the carrier on the defect, and don't show that it glows. A width is at half height, for a Gaussian. It takes one vibration along the line for all those in the cell, and so is narrower than they would give wherever soft and stiff ones both take part. A cross-section is for direct capture by many phonons alone, into one final structure, and is the coefficient over √(3kT/m), with the density-of-states mass. It leaves out capture through excited or hydrogen-like states, other vibrations, Auger capture and light, so a real one can be far larger. The carrier is taken to be in its band, though many oxides trap holes by themselves. A host's atom between the sites, with an empty site beside it, has sometimes just swung aside by about 1 Å, with its bonds whole. A small v is a vacancy.", "notes_with_values_in_HSE06_unless_they_name_another_method": ["Some of these results are doubtful; see the notes after them."], "band_gap_eV": {"HSE06": 5.47, "DD-r²SCAN": 6.24, "HISS": 6.16, "r²SCAN": 4.39}, "level_above_valence_band_eV": {"HSE06": 2.06, "DD-r²SCAN": 2.32, "HISS": 2.4, "r²SCAN": 1.76}, "distance_between_the_minima_u½Å": {"HSE06": 1.73, "DD-r²SCAN": 1.76, "HISS": 1.73, "r²SCAN": 1.59}, "longest_move_of_an_atom_Å": {"HSE06": 0.13, "DD-r²SCAN": 0.14, "HISS": 0.14, "r²SCAN": 0.12}, "part_of_each_relaxation_energy_from_ions_beyond_the_cell_eV": 0.33, "states": [{"charge": 0, "net_spin_μB": 2, "structure_in_HSE06": "One Co lies on a 6-fold site of Al, with 6 O at 1.89 to 1.96 Å.", "relaxation_energy_eV": {"HSE06": 1.18, "DD-r²SCAN": 1.18, "HISS": 1.31, "r²SCAN": 1.0}, "phonon_energy_meV": {"HSE06": 50, "DD-r²SCAN": 49, "HISS": 54, "r²SCAN": 49}, "Huang_Rhys_factor": {"HSE06": 21.0, "DD-r²SCAN": 21.0, "HISS": 22.0, "r²SCAN": 18.0}}, {"charge": -1, "net_spin_μB": 3, "structure_in_HSE06": "One Co lies on a 6-fold site of Al, with 6 O at 2.02 to 2.03 Å.", "relaxation_energy_eV": {"HSE06": 1.25, "DD-r²SCAN": 1.27, "HISS": 1.38, "r²SCAN": 1.07}, "phonon_energy_meV": {"HSE06": 50, "DD-r²SCAN": 50, "HISS": 54, "r²SCAN": 49}, "Huang_Rhys_factor": {"HSE06": 23.0, "DD-r²SCAN": 23.0, "HISS": 24.0, "r²SCAN": 19.0}}], "electron_capture": {"reaction": "Co_Al(0) + e⁻ → Co_Al(-1)", "centre": "neutral", "energy_released_eV": {"HSE06": 3.41, "DD-r²SCAN": 3.93, "HISS": 3.76, "r²SCAN": 2.62}, "Marcus's_barrier_eV": {"HSE06": 0.99, "DD-r²SCAN": 1.49, "HISS": 1.08, "r²SCAN": 0.61}, "emitted_light_eV": {"HSE06": 2.16, "DD-r²SCAN": 2.65, "HISS": 2.38, "r²SCAN": 1.55}, "its_width_at_0_K_eV": {"HSE06": 0.64, "DD-r²SCAN": 0.65, "HISS": 0.68, "r²SCAN": 0.59}, "absorbed_light_that_frees_the_carrier_eV": {"HSE06": 4.58, "DD-r²SCAN": 5.11, "HISS": 5.07, "r²SCAN": 3.63}, "doubts_on_the_cross_section": "The coupling is that of one of several orbitals of nearly the same energy, so the carrier's own may differ.", "direct_multiphonon_cross_section_at_300_K_cm²": {"HSE06": 3e-24, "DD-r²SCAN": "under 1e-24", "HISS": "under 1e-24", "r²SCAN": 2.3e-21}, "in_HSE06": {"coupling_eV_per_u½Å": 0.0062, "coupling_taken_at": "Co_Al(-1)", "Sommerfeld_factor_at_300_K": 1.0, "coefficient_at_300_K_cm³_per_s": 4.6e-17, "cross_section_cm²": {"150 K": "under 1e-24", "450 K": 3.4e-23}, "its_activation_energy_near_300_K_eV": 0.13}}, "hole_capture": {"reaction": "Co_Al(-1) + h⁺ → Co_Al(0)", "centre": "attractive", "energy_released_eV": {"HSE06": 2.06, "DD-r²SCAN": 2.32, "HISS": 2.4, "r²SCAN": 1.76}, "barrier_rests_on_an_extended_curve_in": "DD-r²SCAN and HISS", "Marcus's_barrier_eV": {"HSE06": 0.15, "DD-r²SCAN": 0.24, "HISS": 0.21, "r²SCAN": 0.13}, "emitted_light_eV": {"HSE06": 0.88, "DD-r²SCAN": 1.14, "HISS": 1.09, "r²SCAN": 0.76}, "its_width_at_0_K_eV": {"HSE06": 0.59, "DD-r²SCAN": 0.59, "HISS": 0.63, "r²SCAN": 0.55}, "absorbed_light_that_frees_the_carrier_eV": {"HSE06": 3.31, "DD-r²SCAN": 3.59, "HISS": 3.78, "r²SCAN": 2.84}, "doubts_on_the_cross_section": "An attractive centre often captures much faster through its hydrogen-like states.", "direct_multiphonon_cross_section_at_300_K_cm²": {"HSE06": 1.1e-16, "DD-r²SCAN": 8.5e-18, "HISS": 2.6e-17, "r²SCAN": 1.7e-16}, "its_range_among_the_hybrids_in_decades": 1.1, "in_HSE06": {"coupling_eV_per_u½Å": 0.0092, "coupling_taken_at": "Co_Al(0)", "Sommerfeld_factor_at_300_K": 7.6, "coefficient_at_300_K_cm³_per_s": 7.9e-10, "cross_section_cm²": {"150 K": 1.2e-16, "450 K": 1.5e-16}, "its_activation_energy_near_300_K_eV": 0.01}}, "agreement_between_methods": {"the_level_lies": {"in the gap's lower half": "HSE06, DD-r²SCAN, HISS and r²SCAN"}, "the_lower_barrier_on_the_curves_is": {"the hole's": "HSE06, DD-r²SCAN, HISS and r²SCAN"}, "the_electron's_capture_is": {"inverted": "HSE06, DD-r²SCAN, HISS and r²SCAN"}, "the_hole's_capture_is": {"inverted": "HSE06, DD-r²SCAN, HISS and r²SCAN"}, "range_of_λ_among_the_hybrids_as_percent_of_its_mean": 10}, "atoms_in_HSE06": {"orbital_that_takes_the_carrier": "By Löwdin's projections at x = 0.5 and one k-point, which can make like atoms differ, it has 54% on Co1 (mostly d), 13% on O2 (mostly p) and 13% on O1 (mostly p), and 1% on the half of the atoms that is furthest from the defect.", "bonds_and_near_distances_that_change_most_Å_from_0_to_-1": ["O1–Co1 1.893 → 2.026", "O2–Co1 1.893 → 2.025", "Al2–O2 1.936 → 1.833", "Al1–O1 1.936 → 1.833", "O7–La3 2.690 → 2.754", "La4–O8 2.690 → 2.754"], "columns": "atom | place at x = 0, in Å from the defect's middle | move to x = 1, in Å | moments at x = 0 and 1, in μB | Bader charges likewise", "nearest_atoms": ["Co1 | 0.00 0.00 0.00 | 0.00 0.00 0.00 | 1.77 2.64 | 1.64 1.38", "O1 | -1.44 -0.58 1.09 | -0.11 -0.03 0.07 | -0.05 0.05 | -1.40 -1.50", "O2 | 1.44 0.58 -1.09 | 0.11 0.03 -0.07 | -0.05 0.05 | -1.40 -1.50", "O3 | 0.23 1.59 1.12 | 0.02 0.06 0.02 | 0.07 0.05 | -1.46 -1.50", "O4 | -0.23 -1.59 -1.12 | -0.02 -0.06 -0.02 | 0.07 0.05 | -1.46 -1.50", "O5 | 1.27 -0.99 1.12 | 0.02 -0.04 0.04 | 0.07 0.05 | -1.46 -1.50", "O6 | -1.27 0.99 -1.12 | -0.02 0.04 -0.04 | 0.07 0.05 | -1.46 -1.50", "La1 | 0.00 0.01 3.27 | 0.00 -0.01 -0.04 | 0.00 0.00 | 2.19 2.19", "La2 | 0.00 -0.01 -3.27 | 0.00 0.01 0.04 | 0.00 0.00 | 2.20 2.19", "La3 | -2.68 1.56 1.08 | 0.02 -0.02 -0.01 | 0.00 0.00 | 2.19 2.19", "La4 | 2.68 -1.56 -1.08 | -0.02 0.02 0.01 | 0.00 0.00 | 2.19 2.19", "Al1 | -2.69 -1.56 2.19 | -0.02 0.00 0.01 | 0.00 0.01 | 2.59 2.59", "Al2 | 2.69 1.56 -2.19 | 0.02 0.00 -0.01 | 0.00 0.01 | 2.59 2.59", "O7 | -2.87 0.00 3.27 | -0.04 -0.02 0.06 | 0.00 0.00 | -1.59 -1.59", "O8 | 2.87 0.00 -3.27 | 0.04 0.02 -0.06 | 0.00 0.00 | -1.59 -1.59"]}, "curves_in_HSE06": {"columns": "x | Q in u½Å | the cell's energy in eV above its own minimum, of Co_Al(0) | of Co_Al(-1). Brackets mark a point that the curve leaves out, as one charge's electrons are changing their state there or before it, and a dash one that wasn't obtained.", "points": ["-1.60 | -2.77 | 2.616 | (6.113)", "-1.19 | -2.06 | 1.412 | 4.623", "-0.80 | -1.38 | 0.611 | 3.050", "-0.40 | -0.69 | 0.148 | 1.819", "0.00 | 0.00 | 0.000 | 0.924", "0.25 | 0.43 | 0.056 | 0.516", "0.50 | 0.87 | 0.220 | 0.228", "0.75 | 1.30 | 0.487 | 0.057", "1.00 | 1.73 | 0.849 | 0.000", "1.39 | 2.41 | 1.593 | 0.138", "1.82 | 3.15 | (2.441) | 0.599", "2.25 | 3.90 | – | 1.401", "2.70 | 4.68 | – | 2.603"]}, "host_crystal": {"primitive_cell_Å": ["-2.6844 1.5498 4.3704", "-2.6844 -1.5498 -4.3704", "0.0000 -3.0997 4.3704"], "supercell_matrix": [[-1, 1, -1], [-1, 1, 3], [3, 1, -1]], "nearest_image_Å": 13.1, "means_over_directions_in_r²SCAN": {"optical_permittivity": 4.42, "static_permittivity": 27.1, "mean_longitudinal_optical_phonon_meV": 78}, "masses_of_one_band_and_valley_in_HSE06": {"electron": {"density_of_states": 0.57, "harmonic_mean": 0.56}, "hole": {"density_of_states": 2.6, "harmonic_mean": 1.6}}}, "notes_on_the_results": {"notes_with_values_in_HSE06_unless_they_name_another_method": ["This Co_Al(0) lies 0.51 eV above the lowest that was found at that charge, which has a net spin of 0 μB against this one's 2. The level between the two charges' lowest states is at 2.57 eV from the valence band's edge.", "At its own structure Co_Al(0) has a lower electronic state than the one whose values are given: by 0.40 eV in HSE06 (net spin 0 μB), 0.45 eV in DD-r²SCAN (net spin 0 μB), 0.40 eV in HISS (net spin 0 μB) and 0.66 eV in r²SCAN (net spin 0 μB).", "At the other charge's structure Co_Al(0) has a lower electronic state than the one whose values are given: by 0.44 eV in HSE06 (net spin 4 μB), 0.58 eV in DD-r²SCAN (net spin 4 μB), 0.42 eV in HISS (net spin 4 μB) and 0.51 eV in r²SCAN (net spin 0 μB).", "One carrier changes the net spin by only 1 μB, so no single capture joins the two charges' lowest states."]}, "run_times": ["HSE06 relaxation and search for lower electronic states in our DFT code, 4 runs (160 atoms): 51 to 211 s each on one H100.", "HSE06 in our DFT code: both charges' relaxations, the points of both curves, and the searches for lower electronic states (160 atoms): 686 s on one H100.", "HSE06 relaxation of the perfect supercell, and band edges in the primitive cell, in our DFT code (160 atoms): 13 s on one H100.", "HSE06 electron–phonon couplings with the band edges in our DFT code (160 atoms): 274 s on one H100.", "DD-r²SCAN in our DFT code: both charges' relaxations, the points of both curves, and the searches for lower electronic states (160 atoms): 752 s on one H100.", "DD-r²SCAN relaxation of the perfect supercell, and band edges in the primitive cell, in our DFT code (160 atoms): 14 s on one H100.", "HISS in our DFT code: both charges' relaxations, the points of both curves, and the searches for lower electronic states (160 atoms): 767 s on one H100.", "HISS relaxation of the perfect supercell, and band edges in the primitive cell, in our DFT code (160 atoms): 25 s on one H100.", "r²SCAN in our DFT code: both charges' relaxations, the points of both curves, and the searches for lower electronic states (160 atoms): 4,258 s on 32 vCPUs (AMD EPYC 9755).", "r²SCAN relaxation of the perfect supercell, and band edges in the primitive cell, in our DFT code (160 atoms): 40 s on 32 vCPUs (Intel Xeon)."]}